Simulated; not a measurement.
{"material": "amorphous Hf₀.₆Sc₀.₄O₁.₈ on monolayer WSe₂", "family": "amorphous insulators on monolayer channels", "design": {"channel": "WSe2", "host": "Hf", "guest": "Sc", "share": 0.4, "nitrogen": 0}, "what": "one periodic stack of amorphous Hf₀.₆Sc₀.₄O₁.₈ and monolayer WSe₂, with two interfaces", "formula": "Hf27Sc18W12H8O85Se24", "method": "A stack is periodic, with one perfect trigonal prismatic sheet of 12 formula units between the two faces of a film of the insulator. The film was melted and quenched alone by the learned potential PET-MAD, with every mass set to 25 u, and four hydrogens on each face, which extra anions balance (two H₂O in an oxide). Restraints kept it within 21 Å, the anions apart, and each hydrogen on an anion near its face. That potential, with D3's dispersion, laid the sheet on the film and set the stack's height. Then r²SCAN+rVV10 relaxed its atoms for up to about eight steps at Γ, and r²SCAN at one other k-point lined up the sheet and the film's middle by the potentials at their atoms. The insulator's edges are medians over 6 cells of the glass alone, which PET-MAD quenched and r²SCAN relaxed. They are from PBE0 with 1/ε∞ of exact exchange, in one snapshot of PET-MAD's zero-point and 300 K vibrations. The sheet is cut from the 2H crystal, as r²SCAN+rVV10 relaxes that. Its edges are the free sheet's in HSE06, each moved as spin–orbit coupling moves r²SCAN's. The code is our DFT code, but for the crystal, the spin–orbit shifts and the glass's ε∞, which are VASP's.", "check_against_measurements": {"summary": "This method failed its check, against 20 barriers for holes by photoemission on MoS₂ and WS₂ of one or more layers. A change of insulator was 1.31 eV off (root mean square), where 0.5 was allowed and predicting no change gives 1.28. The values were 1.0 eV off, and the worst, one each of TiO₂ and ZnO, 2.5 eV. Three changes of channel on silica were 0.95 eV off, against 0.57. Six conduction edges by internal photoemission were from 0.4 eV too low to 1.4 eV too high. These figures are from before hydrogen was tethered to the anions in the melt. The channel's gap, which the barrier for electrons subtracts, is unchecked, as are the density, the permittivity and the bonds.", "properties": {}}, "caveats": ["The barriers rest on the dipoles of the film's faces, which the potential and the assumed amount of hydrogen set, and the standard errors leave that out. The potential feels no long-range field, and nothing keeps a film unpolarised. So a stack's barriers are for the film's middle, between faces whose own can differ by 2 eV. An insulator that is grown on a sheet may meet it quite differently, and its screening of the sheet's gap isn't included.", "A stack has a gap if r²SCAN gives it over 0.3 eV at its one k-point. The others are averaged in, and the mean is unsound if they are the majority.", "By our own rule, a cell is partly crystallised if its cations' strongest Bragg peak is over half a perfect crystal's. Glassy ones have 0.15 to 0.4 of it, and some lie between.", "The hybrid's gaps of these glasses can miss those of real films by about 2 eV either way. Silica's is 9.9 eV against a measured 8.9 (Afanas'ev and Stesmans, 2000).", "The quick quench leaves defects in some films, such as molecules of water, or silicon with under four anions."], "this_stack": {"electron_barrier_ev": 1.602, "hole_barrier_ev": 2.711, "r2scan_gap_at_one_k_point_ev": 2.302}, "mean_of_all_stacks": {"electron_barrier_ev": 1.854, "hole_barrier_ev": 2.458, "percent_with_a_gap": 100.0}, "partly_crystallised": false, "strongest_bragg_peak_of_the_cations": 0.244, "closest_pair_across_without_hydrogen": {"atoms": "Se–O", "angstrom": 3.3}, "hydrogens_on_no_anion": 0, "quench_ps": 13.8, "structure_from_learned_potential": {"lattice_angstrom": [[11.424, 0.0, 0.0], [-5.712, 9.894, 0.0], [0.0, 0.0, 26.274]], "sites_fractional": [["W", 0.1693, 0.6824, 0.0587], ["Se", 0.8372, 0.3487, 0.9953], ["Se", 0.8358, 0.3478, 0.122], ["W", 0.3369, 0.016, 0.0574], ["Se", 0.0031, 0.6812, 0.9951], ["Se", 0.0034, 0.6821, 0.1221], ["W", 0.17, 0.1809, 0.058], ["Se", 0.8368, 0.8477, 0.9951], ["Se", 0.837, 0.8483, 0.1216], ["W", 0.3369, 0.5154, 0.0585], ["Se", 0.0035, 0.1823, 0.9951], ["Se", 0.0038, 0.1809, 0.1216], ["W", 0.5042, 0.8489, 0.0576], ["Se", 0.1688, 0.5151, 0.9966], ["Se", 0.1704, 0.5159, 0.122], ["W", 0.5042, 0.3484, 0.0579], ["Se", 0.1694, 0.0145, 0.9944], ["Se", 0.1707, 0.0152, 0.1213], ["W", 0.6704, 0.6811, 0.0584], ["Se", 0.3368, 0.3487, 0.9949], ["Se", 0.3368, 0.3481, 0.1207], ["W", 0.8371, 0.0147, 0.0582], ["Se", 0.5035, 0.6809, 0.9949], ["Se", 0.5035, 0.6825, 0.1213], ["W", 0.6698, 0.1817, 0.0581], ["Se", 0.3361, 0.8476, 0.9946], ["Se", 0.3378, 0.8504, 0.12], ["W", 0.8363, 0.5151, 0.0587], ["Se", 0.5042, 0.1821, 0.9943], ["Se", 0.5029, 0.1814, 0.1212], ["W", 0.0035, 0.8481, 0.0583], ["Se", 0.6709, 0.5153, 0.9948], ["Se", 0.6693, 0.5145, 0.122], ["W", 0.0027, 0.3479, 0.059], ["Se", 0.6713, 0.0154, 0.9946], ["Se", 0.6701, 0.0149, 0.1211], ["O", 0.257, 0.9997, 0.725], ["Hf", 0.1997, 0.1455, 0.7723], ["Sc", 0.5359, 0.9295, 0.3713], ["O", 0.5553, 0.2111, 0.529], ["Sc", 0.9866, 0.9451, 0.476], ["Hf", 0.5799, 0.3666, 0.5825], ["Hf", 0.979, 0.2004, 0.5896], ["Sc", 0.6531, 0.0696, 0.7256], ["Hf", 0.0207, 0.8023, 0.357], ["Hf", 0.2047, 0.4163, 0.816], ["O", 0.5044, 0.2874, 0.6517], ["O", 0.2724, 0.7546, 0.6174], ["O", 0.84, 0.9684, 0.4298], ["O", 0.55, 0.578, 0.4164], ["O", 0.0084, 0.4313, 0.8241], ["O", 0.3431, 0.4897, 0.331], ["O", 0.8132, 0.6392, 0.3765], ["O", 0.4001, 0.9861, 0.4181], ["Hf", 0.5606, 0.3431, 0.7239], ["O", 0.1366, 0.9753, 0.5229], ["O", 0.112, 0.137, 0.7014], ["O", 0.5556, 0.1716, 0.7454], ["O", 0.01, 0.5051, 0.7155], ["O", 0.8266, 0.2635, 0.7384], ["Hf", 0.4117, 0.7602, 0.7513], ["O", 0.7256, 0.3208, 0.5979], ["O", 0.2089, 0.4931, 0.8847], ["O", 0.4757, 0.9843, 0.3051], ["O", 0.8995, 0.7817, 0.5836], ["O", 0.0667, 0.714, 0.3032], ["O", 0.7192, 0.2866, 0.3192], ["O", 0.6673, 0.1094, 0.3977], ["O", 0.946, 0.0589, 0.5267], ["O", 0.4442, 0.9217, 0.6958], ["Hf", 0.4183, 0.6268, 0.383], ["Hf", 0.1285, 0.4185, 0.4711], ["Hf", 0.3817, 0.346, 0.3109], ["O", 0.8398, 0.7533, 0.6976], ["O", 0.0016, 0.3213, 0.6504], ["O", 0.853, 0.7442, 0.4664], ["O", 0.8311, 0.2031, 0.5511], ["O", 0.7146, 0.1324, 0.6538], ["Sc", 0.3323, 0.0862, 0.5416], ["O", 0.1524, 0.2063, 0.594], ["Hf", 0.2953, 0.099, 0.3903], ["Sc", 0.4421, 0.7394, 0.6292], ["O", 0.22, 0.9501, 0.336], ["O", 0.4632, 0.2508, 0.3558], ["O", 0.4247, 0.0298, 0.5958], ["O", 0.043, 0.9428, 0.7888], ["Sc", 0.4747, 0.4021, 0.4601], ["O", 0.0929, 0.7518, 0.6758], ["O", 0.4023, 0.6258, 0.5642], ["Hf", 0.7488, 0.6324, 0.7625], ["O", 0.3705, 0.5868, 0.786], ["Sc", 0.8998, 0.5783, 0.4447], ["O", 0.2977, 0.7704, 0.2306], ["O", 0.8924, 0.0153, 0.6278], ["Sc", 0.3993, 0.006, 0.7744], ["O", 0.0955, 0.9913, 0.4135], ["Sc", 0.0028, 0.2211, 0.7208], ["O", 0.7434, 0.7749, 0.7992], ["O", 0.9923, 0.2518, 0.4341], ["O", 0.6919, 0.5617, 0.6067], ["Hf", 0.7374, 0.6633, 0.5345], ["O", 0.2607, 0.7919, 0.7735], ["O", 0.3471, 0.4262, 0.6403], ["O", 0.9348, 0.6494, 0.7792], ["Hf", 0.8495, 0.2712, 0.3839], ["O", 0.5408, 0.9364, 0.7844], ["O", 0.6016, 0.7912, 0.3574], ["O", 0.2136, 0.2044, 0.356], ["O", 0.2467, 0.577, 0.4276], ["O", 0.5837, 0.4731, 0.306], ["Hf", 0.7763, 0.8828, 0.6798], ["O", 0.2086, 0.0225, 0.622], ["Hf", 0.8819, 0.4494, 0.7733], ["O", 0.7915, 0.5174, 0.5155], ["Sc", 0.2841, 0.2175, 0.6514], ["O", 0.0302, 0.1714, 0.795], ["Hf", 0.5042, 0.8091, 0.5168], ["O", 0.084, 0.7393, 0.4189], ["Sc", 0.3674, 0.4796, 0.7145], ["O", 0.8671, 0.9921, 0.8794], ["O", 0.878, 0.4579, 0.384], ["O", 0.6983, 0.4365, 0.7888], ["O", 0.7845, 0.2713, 0.4658], ["O", 0.8996, 0.8855, 0.3466], ["O", 0.3607, 0.2868, 0.728], ["O", 0.6292, 0.3704, 0.43], ["O", 0.3755, 0.267, 0.5688], ["O", 0.6591, 0.7736, 0.5102], ["O", 0.476, 0.7978, 0.4371], ["O", 0.279, 0.2998, 0.8245], ["O", 0.3825, 0.184, 0.4603], ["O", 0.3098, 0.6243, 0.6893], ["Hf", 0.8337, 0.3398, 0.6617], ["Sc", 0.8664, 0.3993, 0.5341], ["Hf", 0.2762, 0.777, 0.4381], ["O", 0.3194, 0.8046, 0.5084], ["Hf", 0.2676, 0.8202, 0.2985], ["Hf", 0.5736, 0.1695, 0.4559], ["Sc", 0.813, 0.098, 0.4826], ["O", 0.9594, 0.522, 0.6126], ["O", 0.5793, 0.7846, 0.6903], ["O", 0.3237, 0.0936, 0.8203], ["Hf", 0.298, 0.9236, 0.6525], ["O", 0.0171, 0.5101, 0.4843], ["Hf", 0.6798, 0.426, 0.3558], ["O", 0.7674, 0.4623, 0.695], ["Hf", 0.8877, 0.9691, 0.8073], ["Hf", 0.3149, 0.4163, 0.5627], ["O", 0.5407, 0.4864, 0.5281], ["Sc", 0.0411, 0.9819, 0.5859], ["Hf", 0.1278, 0.5948, 0.6567], ["O", 0.295, 0.3933, 0.4826], ["O", 0.1732, 0.3839, 0.7393], ["O", 0.5709, 0.8944, 0.5878], ["O", 0.3193, 0.2653, 0.2443], ["Sc", 0.0014, 0.0944, 0.3705], ["O", 0.9212, 0.1889, 0.3375], ["Sc", 0.0999, 0.813, 0.7513], ["O", 0.8156, 0.0117, 0.7363], ["O", 0.6098, 0.0198, 0.5002], ["O", 0.1177, 0.3874, 0.5488], ["Sc", 0.873, 0.6424, 0.6395], ["Hf", 0.7434, 0.7732, 0.3979], ["O", 0.3375, 0.7563, 0.3548], ["O", 0.5689, 0.5297, 0.7288], ["Sc", 0.6216, 0.0953, 0.5803], ["H", 0.769, 0.3109, 0.2877], ["H", 0.517, 0.0806, 0.2997], ["H", 0.3419, 0.2927, 0.2094], ["H", 0.3848, 0.8075, 0.2148], ["H", 0.3549, 0.1582, 0.8477], ["H", 0.0329, 0.4722, 0.8576], ["H", 0.2791, 0.5232, 0.9097], ["H", 0.9161, 0.0715, 0.9]]}, "structure_after_r2scan": {"lattice_angstrom": [[11.424, 0.0, 0.0], [-5.712, 9.894, 0.0], [0.0, 0.0, 26.274]], "sites_fractional": [["W", 0.0732, 0.6855, 0.0526], ["Se", 0.7401, 0.3525, 0.989], ["Se", 0.74, 0.3524, 0.1161], ["W", 0.2396, 0.0188, 0.0523], ["Se", 0.9064, 0.6856, 0.989], ["Se", 0.9065, 0.6857, 0.1161], ["W", 0.0739, 0.1854, 0.0527], ["Se", 0.7393, 0.8514, 0.989], ["Se", 0.7403, 0.8524, 0.1165], ["W", 0.2389, 0.5181, 0.0528], ["Se", 0.9067, 0.1856, 0.9894], ["Se", 0.9065, 0.1855, 0.116], ["W", 0.4063, 0.8532, 0.0527], ["Se", 0.0733, 0.519, 0.989], ["Se", 0.073, 0.5193, 0.1165], ["W", 0.4068, 0.3526, 0.0527], ["Se", 0.0732, 0.0189, 0.9889], ["Se", 0.0735, 0.0187, 0.1162], ["W", 0.5743, 0.6855, 0.0529], ["Se", 0.2401, 0.352, 0.9892], ["Se", 0.2398, 0.352, 0.1164], ["W", 0.7393, 0.0179, 0.0526], ["Se", 0.4071, 0.686, 0.99], ["Se", 0.4068, 0.6857, 0.1159], ["W", 0.5736, 0.1856, 0.0525], ["Se", 0.2397, 0.8521, 0.9888], ["Se", 0.2392, 0.8528, 0.116], ["W", 0.7396, 0.5189, 0.0526], ["Se", 0.4069, 0.186, 0.989], ["Se", 0.4065, 0.185, 0.1159], ["W", 0.9064, 0.8525, 0.0525], ["Se", 0.5731, 0.519, 0.9889], ["Se", 0.5735, 0.5186, 0.1165], ["W", 0.9069, 0.353, 0.0527], ["Se", 0.5732, 0.0188, 0.9889], ["Se", 0.5733, 0.0191, 0.1163], ["O", 0.2842, 0.0007, 0.7272], ["Hf", 0.2248, 0.1484, 0.7756], ["Sc", 0.5637, 0.9274, 0.3724], ["O", 0.5812, 0.2079, 0.5305], ["Sc", 0.0141, 0.9443, 0.4771], ["Hf", 0.6044, 0.3633, 0.5845], ["Hf", 0.0048, 0.1978, 0.5903], ["Sc", 0.6778, 0.0684, 0.7277], ["Hf", 0.0491, 0.7989, 0.3581], ["Hf", 0.2303, 0.4209, 0.8189], ["O", 0.5279, 0.2858, 0.6538], ["O", 0.2973, 0.754, 0.6189], ["O", 0.869, 0.9667, 0.4311], ["O", 0.5758, 0.5753, 0.4189], ["O", 0.0295, 0.4276, 0.8261], ["O", 0.3676, 0.4854, 0.3336], ["O", 0.8399, 0.6359, 0.3788], ["O", 0.4283, 0.9838, 0.4183], ["Hf", 0.5849, 0.342, 0.726], ["O", 0.1626, 0.974, 0.5248], ["O", 0.138, 0.1376, 0.7039], ["O", 0.5806, 0.1706, 0.7474], ["O", 0.0332, 0.5006, 0.7165], ["O", 0.8515, 0.2615, 0.74], ["Hf", 0.4355, 0.7602, 0.7532], ["O", 0.7502, 0.318, 0.5994], ["O", 0.2409, 0.5145, 0.8842], ["O", 0.5028, 0.983, 0.3071], ["O", 0.9227, 0.7794, 0.5854], ["O", 0.0948, 0.7092, 0.3054], ["O", 0.7422, 0.2802, 0.3221], ["O", 0.6985, 0.1036, 0.4016], ["O", 0.9733, 0.0583, 0.5279], ["O", 0.4686, 0.9201, 0.6978], ["Hf", 0.4459, 0.6251, 0.3844], ["Hf", 0.1551, 0.4168, 0.4727], ["Hf", 0.4084, 0.3455, 0.3117], ["O", 0.8636, 0.753, 0.6991], ["O", 0.0236, 0.3157, 0.6517], ["O", 0.8807, 0.7428, 0.4679], ["O", 0.8563, 0.2009, 0.552], ["O", 0.7374, 0.1293, 0.6556], ["Sc", 0.358, 0.0833, 0.5431], ["O", 0.1778, 0.2032, 0.5963], ["Hf", 0.3223, 0.0962, 0.3908], ["Sc", 0.4667, 0.7384, 0.6306], ["O", 0.2477, 0.9466, 0.3368], ["O", 0.4888, 0.2493, 0.3567], ["O", 0.4503, 0.0281, 0.5977], ["O", 0.069, 0.9441, 0.7913], ["Sc", 0.4995, 0.3982, 0.4617], ["O", 0.119, 0.751, 0.6785], ["O", 0.428, 0.6238, 0.5655], ["Hf", 0.7739, 0.6318, 0.764], ["O", 0.3971, 0.5871, 0.7874], ["Sc", 0.9272, 0.5762, 0.4461], ["O", 0.3199, 0.7841, 0.2282], ["O", 0.9184, 0.0139, 0.6292], ["Sc", 0.4249, 0.0064, 0.7775], ["O", 0.1232, 0.9882, 0.4145], ["Sc", 0.0284, 0.2222, 0.7231], ["O", 0.7706, 0.7732, 0.8016], ["O", 0.0169, 0.2509, 0.4364], ["O", 0.7176, 0.5577, 0.6081], ["Hf", 0.7638, 0.6603, 0.5354], ["O", 0.2857, 0.7927, 0.7759], ["O", 0.371, 0.4245, 0.642], ["O", 0.96, 0.6479, 0.7792], ["Hf", 0.8764, 0.2686, 0.385], ["O", 0.5655, 0.9363, 0.7863], ["O", 0.6295, 0.7887, 0.3595], ["O", 0.239, 0.1997, 0.356], ["O", 0.2748, 0.5757, 0.4294], ["O", 0.61, 0.4756, 0.3097], ["Hf", 0.8012, 0.8829, 0.681], ["O", 0.2334, 0.0206, 0.6241], ["Hf", 0.9054, 0.4477, 0.7747], ["O", 0.817, 0.5153, 0.5163], ["Sc", 0.3078, 0.2152, 0.654], ["O", 0.0541, 0.1703, 0.7969], ["Hf", 0.5307, 0.8062, 0.5179], ["O", 0.1116, 0.737, 0.4203], ["Sc", 0.3934, 0.4798, 0.7167], ["O", 0.8838, 0.9958, 0.8795], ["O", 0.9043, 0.4551, 0.3856], ["O", 0.7226, 0.4358, 0.7901], ["O", 0.8093, 0.2715, 0.4676], ["O", 0.9265, 0.8817, 0.3478], ["O", 0.3859, 0.2874, 0.7307], ["O", 0.6537, 0.3668, 0.4313], ["O", 0.4004, 0.2639, 0.5701], ["O", 0.6856, 0.7708, 0.5106], ["O", 0.5031, 0.7965, 0.4383], ["O", 0.3024, 0.3024, 0.8278], ["O", 0.4078, 0.1792, 0.4614], ["O", 0.3348, 0.6243, 0.6913], ["Hf", 0.8583, 0.3377, 0.6634], ["Sc", 0.8902, 0.3957, 0.5351], ["Hf", 0.3039, 0.7748, 0.439], ["O", 0.3458, 0.802, 0.5094], ["Hf", 0.2954, 0.818, 0.2987], ["Hf", 0.5998, 0.1666, 0.4577], ["Sc", 0.8384, 0.0959, 0.4832], ["O", 0.9832, 0.5202, 0.6149], ["O", 0.6049, 0.7857, 0.6918], ["O", 0.3491, 0.0954, 0.823], ["Hf", 0.3234, 0.9225, 0.6547], ["O", 0.0435, 0.5073, 0.4861], ["Hf", 0.705, 0.4234, 0.3576], ["O", 0.7918, 0.46, 0.6967], ["Hf", 0.9119, 0.9688, 0.8088], ["Hf", 0.3407, 0.4137, 0.5643], ["O", 0.5664, 0.4835, 0.5299], ["Sc", 0.0664, 0.9798, 0.5876], ["Hf", 0.1524, 0.5945, 0.6585], ["O", 0.3208, 0.3898, 0.484], ["O", 0.1995, 0.3841, 0.7425], ["O", 0.5974, 0.8919, 0.5891], ["O", 0.3554, 0.2752, 0.2436], ["Sc", 0.0278, 0.0889, 0.3706], ["O", 0.9487, 0.1866, 0.3392], ["Sc", 0.1253, 0.8156, 0.7536], ["O", 0.8409, 0.0097, 0.7381], ["O", 0.6359, 0.0173, 0.502], ["O", 0.1447, 0.3848, 0.5503], ["Sc", 0.8973, 0.641, 0.6415], ["Hf", 0.7712, 0.7704, 0.3998], ["O", 0.3661, 0.7533, 0.3551], ["O", 0.5945, 0.5295, 0.7299], ["Sc", 0.6472, 0.0926, 0.5817], ["H", 0.7841, 0.2938, 0.2892], ["H", 0.5436, 0.0792, 0.3016], ["H", 0.348, 0.2921, 0.2085], ["H", 0.3908, 0.8013, 0.2047], ["H", 0.381, 0.1588, 0.8508], ["H", 0.0557, 0.4731, 0.8589], ["H", 0.3118, 0.5782, 0.9058], ["H", 0.9229, 0.0757, 0.9002]]}, "definitions": "The barrier for holes is the channel's valence edge less the insulator's, and that for electrons is the insulator's conduction edge less the channel's. By our own rule, the glass's valence edge passes over one filled level for every 20 anions, which in oxides usually puts it 0.2 to 0.7 eV under the highest, and with nitrogen can put it further. Its conduction edge passes over up to as many empty levels that are spread over fewer than ten atoms.", "run_times": ["r²SCAN and HSE06 on the channel in our DFT code, 2 runs (3 to 12 atoms): 24 to 45 s each on 16 vCPUs (AMD EPYC, Intel Xeon).", "melt, quench and vibrations of the glass with PET-MAD, 6 runs (98 atoms): 1,134 to 1,281 s each on 4 vCPUs (Intel Xeon).", "r²SCAN relaxation of the glass in our DFT code, 6 runs (98 atoms): 154 to 332 s each on 16 vCPUs (AMD EPYC, Intel Xeon).", "levels of the glass in our DFT code, once with HSE06 and twice with dielectric-dependent PBE0, 6 runs (98 atoms): 350 to 711 s each on 16 vCPUs (AMD EPYC, Intel Xeon).", "melt and quench of the film with PET-MAD, 16 runs (138 atoms): 1,735 to 2,803 s each on 4 vCPUs (AMD EPYC).", "relaxation of the sheet on the film with PET-MAD and D3, 16 runs (174 atoms): 469 to 743 s each on 4 vCPUs (AMD EPYC).", "r²SCAN+rVV10 relaxation of the stack in our DFT code, 16 runs (174 atoms): 105 to 289 s each on 16 vCPUs (AMD EPYC, Intel Xeon)."]}